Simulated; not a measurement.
{"formula": "C2H6BaN4O5", "space_group": "P2_1/c", "property": "refractive index and optical absorption", "method": {"name": "r²SCAN+rVV10 by independent particles, moved to HSE06's gap, without excitons, local fields, phonons or spin–orbit coupling", "program": "dft", "known_error": "In our tests on 54 crystals with direct gaps over 1.2 eV, it missed the refractive index measured below the gap by 3% on average, while Abbe numbers were about a quarter too high, and absorption near the edge was often only half the measured."}, "notes": ["Local fields would lower the index and the absorption most for light polarised perpendicular to its layers. In our tests on four layered semiconductors, that index less the one within the layers was 0.2 to 0.6 too high, so a large birefringence may be half the real one, and a small one many times too small or of the wrong sign.", "Coordinates of k are in the reciprocal axes of the conventional cell.", "The remaining notes are on the crystal's structure and ground state.", "The gap in r²SCAN+rVV10 is typically 20 to 30% too narrow, by our tests."], "structure": {"cell": {"a": 6.457, "b": 11.475, "c": 10.033, "beta": 90.98}, "sites": [["Ba", "4e", 0.0888, 0.1905, 0.0801], ["C", "4e", 0.1283, 0.5995, 0.6932], ["C", "4e", 0.1871, 0.9567, 0.3214], ["O", "4e", 0.0322, 0.6944, 0.6966], ["O", "4e", 0.1769, 0.5475, 0.5866], ["O", "4e", 0.251, 0.5787, 0.2932], ["O", "4e", 0.4084, 0.1204, 0.9079], ["O", "4e", 0.4747, 0.2465, 0.6837], ["N", "4e", 0.1995, 0.5994, 0.9384], ["N", "4e", 0.2227, 0.0705, 0.3357], ["N", "4e", 0.244, 0.5163, 0.0268], ["N", "4e", 0.2561, 0.0853, 0.466], ["H", "4e", 0.2479, 0.557, 0.1974], ["H", "4e", 0.3043, 0.5086, 0.3388], ["H", "4e", 0.4288, 0.1709, 0.8295], ["H", "4e", 0.4306, 0.6862, 0.3017], ["H", "4e", 0.4564, 0.6987, 0.8819], ["H", "4e", 0.4522, 0.5936, 0.5689]], "relaxed_in": "r²SCAN+rVV10", "starting_structure": "a measured one from the Crystallography Open Database"}, "values": {"refractive_index_at_long_wavelengths": 1.65, "electronic_permittivity": 2.73, "refractive_index_at_589_nm": 1.67, "refractive_index_at_589_nm_by_polarisation": {"at 5° from a": 1.55, "along b": 1.73, "nearly perpendicular to the ab plane": 1.74}, "birefringence_at_long_wavelengths": 0.182, "birefringence_at_589_nm": 0.196, "abbe_number": 45, "onset_of_direct_absorption_at_1_per_μm_eV": 5.92, "onset_above_band_gap_eV": 0.02, "onset_of_direct_absorption_at_10_per_μm_eV": 5.92, "direct_absorption_at_589_nm_per_μm": 0, "efficiency_of_an_ideal_solar_cell_0.5_μm_thick_by_direct_absorption_percent": 0.0}, "ground_state": {"method": "r²SCAN+rVV10", "program": "dft", "energy_above_hull_meV_per_atom": 157, "magnetic_order": "none"}, "notes_on_the_results": {"notes": ["Every transition is moved up by 1.11 eV, which makes the least direct gap 5.92 eV, as in HSE06. The band gap in HSE06 is 5.90 eV, and without phonons nothing is absorbed between the two.", "The transition across r²SCAN+rVV10's least direct gap, at a point near k = (0.36, 0.11, 0.42), is weak: its Kane energy 2|p|²/m is 0.59 eV, as a mean over polarisations. Several states lie at each end, and the Kane energy is summed over those at one end. The first transition at that point whose mean Kane energy is 1 eV or more lies 0.40 eV higher. But absorption is strong just above that gap, so the transition across the least direct gap doesn't describe the edge.", "The polarisations' onsets lie close together: their spread, from where one reaches 1 per μm to where all do, is 0.05 eV.", "Up to 13 eV, the mean ε₂, smoothed by 0.1 eV, has peaks of 3.0 at 7.2 eV and 2.5 at 10.4 eV.", "The onsets share the error of HSE06's gap. In our tests on crystals other than halides to which it gave 4 to 6 eV, HSE06 missed 14 measured band gaps by 0.4 eV on average, nearly always too narrow, and 28 edges of absorption by as much, either way."]}, "run_times": {"this_property": ["HSE06 single point with band energies (72 atoms, 12 k-points, bands at 8 k-points): 30 s on 32 vCPUs (AMD EPYC).", "r²SCAN+rVV10 single point with independent-particle optics (72 atoms, 24 k-points, 345 bands, k·p interpolation between the k-points): 59 s on 16 vCPUs (AMD EPYC).", "r²SCAN+rVV10 single point with independent-particle optics (72 atoms, 24 k-points, 1 k-point for the optics, 139 empty bands): 53 s on 16 vCPUs (AMD EPYC).", "Together these used 46 vCPU-minutes."]}}